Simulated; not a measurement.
{"formula": "Mg3Se2S", "space_group": "Cc", "property": "point defect", "of": {"defect": "interstitial S"}, "method": {"name": "HSE06 supercell at one k-point, with the atoms held where r²SCAN+rVV10 left them after a search in PBEsol, and corrected for its size", "program": "VASP 6.6.1, with our DFT code for the band gap and the permittivities, and pydefect 0.10.1 for the correction", "known_error": "This sort of defect wasn't checked systematically, but donors' levels deeper than 0.1 eV were 0.3 eV from measured ones on average, and anion vacancies' 0.5 eV."}, "notes": ["Charges from +4 to −2 were calculated, in a supercell of 48 atoms whose images lie 10.9 Å apart. There, at one mean-value k-point, away from Γ, VASP relaxed 23 defect structures with PBEsol, and then, with r²SCAN+rVV10, the best at each charge that the defect held. A relaxation stops, often at its first step in the second functional, once it is predicted to gain under 4 meV more in the first or 8 meV in the second, and that gain is counted. One that runs out of steps may have up to 50 meV left. The size correction (after Kumagai and Oba) uses a static permittivity of 6.5.", "The remaining notes are on the crystal's structure and ground state.", "The gap in r²SCAN+rVV10 is typically 20 to 30% too narrow, by our tests."], "caution": "Some of these results are doubtful; see the notes after them.", "structure": {"cell": {"a": 7.143, "b": 12.379, "c": 7.138, "beta": 109.4}, "sites": [["Mg", "4a", 0, 0.0774, 0], ["Mg", "4a", 0.0032, 0.2436, 0.5133], ["Mg", "4a", 0.0176, 0.4162, 0.0138], ["Se", "4a", 0.3811, 0.0839, 0.1337], ["Se", "4a", 0.3824, 0.2525, 0.6336], ["S", "4a", 0.3818, 0.4186, 0.1342]], "relaxed_in": "r²SCAN+rVV10", "starting_structure": "a calculated one from the Alexandria database"}, "values": {"host_band_gap_eV": 3.85, "stable_charges": null, "transition_levels": [{"charges": "+2/0", "above_valence_band_eV": null, "below_conduction_band_eV": null}, {"charges": "0/-2", "above_valence_band_eV": 3.04, "below_conduction_band_eV": 0.81}]}, "ground_state": {"method": "r²SCAN+rVV10", "program": "our DFT code", "energy_above_hull_meV_per_atom": 39, "magnetic_order": "none"}, "notes_on_the_results": {"notes": ["VASP then ran HSE06 on five of the defect's structures and on the perfect cell, with the atoms held. Those are the states that were stable in r²SCAN or might become so, and the hybrid hasn't tested any other charge. The valence-band top is the perfect cell's highest level, moved by r²SCAN's step from its k-point to the true top, and the gap of 3.8 eV is HSE06's by our DFT code.", "The study in r²SCAN has these doubts. At a charge of +1, but for the move of the valence-band top to HSE06's, holes are bound hardly more deeply than in the perfect crystal, if at all, and may lie on the host. So that charge isn't counted. Whether a charge more positive than 0 is stable isn't known, since that turns on an energy that this method can't give. The hybrid ran only on its structures, so a level beside a charge of +1 isn't settled here either.", "As the Fermi level rises through the gap, the defect's charge seems to go from +2 to 0, then −2. (+2/0) isn't settled, and came out 0.64 eV above the valence-band top and 3.21 eV below the conduction-band bottom. It takes more than one electron at once, but there the charge +1 lies 0.04 eV higher, so near that a negative U isn't shown. (0/−2) lies 3.04 eV above the valence-band top and 0.81 eV below the conduction-band bottom. It takes more than one electron at once (negative U), and there the charge −1 lies 0.30 eV higher.", "Counting from the valence-band top, the study from r²SCAN+rVV10's energies, in the same gap, has (+2/+1) at 0.53 eV; (+1/0) at 0.65 eV; (0/−2) at 3.00 eV. Not all of that study's levels are settled.", "At a charge of −2, it has 4 Mg at 2.34 Å. At a charge of 0, it has 1 Se at 2.28 Å and 3 Mg at 2.40 to 2.53 Å, and one Se atom has moved 1.3 Å away from it. At a charge of +2, it has 2 Se at 2.28 Å, and one Mg atom has moved 2.1 Å away from it.", "At a charge of +4 at least one starting structure didn't settle, or rearranged the whole cell, and is left out.", "Only its likeliest places were calculated, so a lower one may have been missed. At a charge of +2 it has pushed one Mg so far that it may have taken that atom's site, and left that atom as the interstitial. The two may then cost less apart. Only the nearest neighbours are listed, so longer bonds may be left out.", "HSE06 often makes so wide a gap too narrow, by a few tenths of an eV or, in the widest, by over 2 eV, so levels may lie further from one edge or both than is given, and one just inside the true gap may be missed."]}, "run_times": {"this_property": ["Our DFT code, r²SCAN single point (12 atoms, 36 k-points): 11 s on 4 vCPUs (Intel Xeon Platinum 8488C).", "Our DFT code, r²SCAN single point (12 atoms, 135 k-points): 3 s on one H100 GPU.", "Our DFT code, r²SCAN single point with band energies, 3 runs (12 atoms): from 11 s (36 k-points, bands at 13 k-points) to 34 s (36 k-points, bands at 78 k-points) on 4 vCPUs, summing to 62 s.", "Our DFT code, HSE06 single point with band energies (12 atoms, 3×3×3 k-mesh, bands at 3 k-points): 65 s on 16 vCPUs (AMD EPYC).", "Our DFT code, r²SCAN DFPT Γ-point phonons, permittivity and Born charges with their ground state (12 atoms, 36 k-points, further k-points of its own for the field's response): 52 s on 16 vCPUs (AMD EPYC).", "pydefect, finite-size charge corrections, 28 runs: 2 to 3 s each on 4 vCPUs, summing to 68 s.", "Its runs, timed or not, include those on the perfect crystal, and the semilocal search for the defect's structures."]}}